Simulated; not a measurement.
{"formula": "FeNF2", "space_group": "C2/m", "property": "electronic permittivity and Born charges", "method": {"name": "HSE06 perturbation theory, with the ions held, on the structure from r²SCAN+U+rVV10 (U = 2.5 eV on Fe), in its magnetic order and averaged over that order's domains", "program": "dft", "known_error": "In our tests of HSE06 on 15 magnetic insulators, beside four in which it gave no value or didn't finish, the electronic permittivity was typically 6% from the measured one, and no crystal's mean error was much over 10%, except in two compounds of Eu, whose values were 20 and 51% too high, but no tested crystal was made of layers or chains."}, "notes": ["The indices and the reflectance, at normal incidence, hold well below the gap and above the vibrations, and the polarisability is by Clausius and Mossotti's relation. A single permittivity is a mean over directions, and the single index and the reflectance follow from the mean electronic permittivity. The principal indices are listed lowest first, and the birefringence is their spread.", "Tensors have x along a and y in the plane of a and b, and a Born tensor is that of the atom at its site's listed position, with a row for each direction of the field. An element's sites are numbered in the structure's order.", "The structure's stability wasn't tested in HSE06.", "The remaining notes are on the crystal's structure and ground state.", "In our tests on five chlorides and bromides, the gap in r²SCAN with a U was up to 1.5 eV too narrow. We have tested no fluoride, whose gap may be several eV too narrow.", "r²SCAN+U+rVV10 can choose the wrong magnetic order, or give one to a crystal that really has none."], "caution": "The crystal's structure or ground state is in some doubt; see the notes after the results.", "values": {"electronic_permittivity": 1.94, "refractive_index": 1.39, "principal_refractive_indices": [1.33, 1.407, 1.437], "birefringence": 0.107, "reflectance_below_the_gap": 0.027, "electronic_polarisability_Å3_per_formula_unit": 3.65, "electronic_permittivity_tensor": [[1.77, 0, 0.03], [0, 1.98, 0], [0.03, 0, 2.06]], "born_charges_e": [{"site": "Fe", "mean": 2.1, "tensor": [[1.32, 0, -0.11], [0, 2.4, 0], [-0.15, 0, 2.59]]}, {"site": "N", "mean": 0.0, "tensor": [[-0.01, 0, -0.01], [0, 0.01, 0], [-0.01, 0, 0]]}, {"site": "F1", "mean": -1.05, "tensor": [[-0.62, 0, 0.05], [0, -1.19, 0], [0.09, 0, -1.33]]}, {"site": "F2", "mean": -1.06, "tensor": [[-0.7, 0, 0.08], [0, -1.22, 0], [0.06, 0, -1.25]]}]}, "structure": {"cell": {"a": 14.122, "b": 3.335, "c": 5.456, "beta": 91.78}, "sites": [["Fe", "4i", 0.2478, 0, 0.2506], ["N", "4i", 0.0101, 0, 0.0976], ["F", "4i", 0.1842, 0, 0.5742], ["F", "4i", 0.3163, 0, 0.9323]], "relaxed_in": "r²SCAN+U+rVV10 (U = 2.5 eV on Fe)", "starting_structure": "a calculated one from the Alexandria database"}, "ground_state": {"method": "r²SCAN+U+rVV10", "program": "dft", "energy_above_hull_meV_per_atom": 99, "magnetic_order": "ferromagnetic", "kind_of_order_is_decided_in_this_method": false}, "notes_on_the_results": {"notes": ["Light that passes straight through the layers has indices of 1.407 and 1.435, which differ by 0.028.", "The remaining notes are on the crystal's structure and ground state.", "The crystal's relaxation moved far from the starting structure.", "The crystal's relaxation began in space group P-1 with 8 atoms in the primitive cell, and ended within 0.03 Å of the higher symmetry of space group C2/m.", "The magnetic order is undecided, since the lowest states are too close to rank with confidence."]}, "run_times": {"this_property": ["HSE06 single point (8 atoms, 20 k-points, spin-polarised): 6.6 min on 16 vCPUs (AMD EPYC).", "HSE06 DFPT permittivity and Born charges with their ground state (8 atoms, 20 k-points, further k-points of its own for the field's response, spin-polarised): 98 s on 16 vCPUs (AMD EPYC).", "Together these used 2.2 vCPU-hours."]}}